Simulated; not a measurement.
{"formula": "CaMg2MnS4", "space_group": "I4/mmm", "property": "lattice thermal conductivity", "of": {"temperature_K": 600}, "method": {"name": "the phonons' Boltzmann equation with three-phonon, four-phonon and isotope scattering but none by spins, and wave-like tunnelling between branches, on forces from r²SCAN", "program": "The DFT code, phono3py 4.13 and FourPhonon 1.3, with our own scripts for the force constants", "known_error": "In our tests near 300 K, some in PBEsol, crystals that were too anharmonic for this method or had imaginary modes came out at 0.3 to 4 times the measured value."}, "notes": ["Ca and Mg are ordered here on sites with like surroundings, over which a real sample may mix them at random. The conductivity is the ordered model's. Scattering by disorder is left out, so the disordered alloy's may be several times lower, above all where it mixes unlike masses.", "An element's sites are numbered in the order in which the structure lists them.", "Wavevectors q are in the reciprocal axes of the conventional cell.", "The remaining notes are on the crystal's structure and ground state.", "r²SCAN can choose the wrong magnetic order, or give one to a crystal that really has none."], "caution": "Some of these results are doubtful; see the notes after them.", "values": {"conductivity_W_per_m_K": null}, "structure": {"cell": {"a": 5.374, "c": 10.542}, "sites": [["Ca", "2a", 0, 0, 0], ["Mg", "4d", 0, 0.5, 0.25], ["Mn", "2b", 0, 0, 0.5], ["S", "4c", 0, 0.5, 0], ["S", "4e", 0, 0, 0.2623]], "relaxed_in": "r²SCAN", "starting_structure": "a calculated one from the Alexandria database"}, "ground_state": {"method": "r²SCAN", "program": "dft", "energy_above_hull_meV_per_atom": 61, "magnetic_order": "antiferromagnetic"}, "notes_on_the_results": {"notes": ["The conductivity isn't settled, since at 600 K the calculated widths of its phonons are on average 13.8% of their frequencies, and we trust this perturbation theory only up to 8%. Without four-phonon scattering, whose calculated rates are unsure once they are so high, the mean width would be 6.8%. The fitted force constants give no imaginary phonon.", "The solution itself came to 1.72 W/(m K), as a mean over directions. That and the figures below may be far off, and count as no values. In our tests, crystals that were too anharmonic mostly came out at 0.4 to 0.9 times their measured conductivities, but CuI at 4 times. The force constants were fitted to the forces in 48 randomly displaced supercells, with Born charges found by perturbation theory with PBEsol+U, on the crystal as relaxed in that, with a U of 3.9 eV on Mn.", "By direction, the solution came to 1.78 W/(m K) in the plane of a and b, and 1.62 along c.", "The forces are those of the antiferromagnetic state that was calculated, at 0 K. Its spins then have less symmetry than the crystal, so the fit averages the force constants over their domains, and misses the harmonic forces by 0.8%. Heat that the spins carry is left out, and so is their scattering of phonons. That scattering would lower the lattice's part, above all where the spins are disordered. In our test at 300 K, MnF₂, MnO and MnTe, and NiO and Fe₂O₃ with a U, came out at 0.7 to 1.4 times their measured conductivities, but Cr₂O₃ at 3.4 times.", "The heat capacity is 2.13 MJ/(m³ K). In displacements as large as classical thermal motion's, the cubic forces are 27% of the harmonic ones. The strongest bonds set that figure, which says little of a loosely held atom. Over all the modes, most of which carry little heat, the phonons' widths are on average 13.8% of their frequencies, and would be 6.8% without four-phonon scattering. Four-phonon collisions make 32% of the scattering of those that carry the heat.", "Half of the heat is carried by phonons below 75 cm⁻¹, and nine tenths below 261, in a spectrum that reaches 384. Half is carried by free paths of over 3.3 nm, in modes that hold 1.00% of the heat capacity. Half is carried by phonons that are faster than 3.3 km/s, and half by those that live longer than 1.2 ps. These medians follow whichever modes still carry the heat, so more scattering can raise them.", "By frequency, in steps of 50 cm⁻¹ from zero, the shares of the heat are 39, 17, 12, 9, 11, 6 and 5%, with 2% above 350. By branch, counted from the lowest at each wavevector, the first 6 carry 26, 22, 9, 2, 4 and 2%, and the other 18 together 35%.", "These are the 8 modes with the largest shares of the heat on this mesh of 1,210 wavevectors, each with its number of equivalent wavevectors, its frequency, speed and lifetime, and their joint share: branch 1 at q = (1/11, 0, 0), ×4, 21 cm⁻¹, 3.7 km/s, 40 ps, 7.6%; branch 2 at q = (1/11, 0, 0), ×4, 22 cm⁻¹, 3.9 km/s, 31 ps, 6.3%; branch 1 at q = (1/11, 0, 1/5), ×8, 32 cm⁻¹, 3.7 km/s, 13 ps, 4.5%; branch 1 at q = (1/11, 1/11, 0), ×4, 32 cm⁻¹, 3.9 km/s, 22 ps, 4.1%; branch 1 at q = (0, 0, 1/5), ×2, 25 cm⁻¹, 3.7 km/s, 24 ps, 2.7%; branch 2 at q = (0, 0, 1/5), ×2, 25 cm⁻¹, 3.7 km/s, 24 ps, 2.7%; branch 2 at q = (2/11, 1/11, 0), ×8, 49 cm⁻¹, 3.6 km/s, 7.3 ps, 1.9%; branch 3 at q = (1/11, 0, 1/5), ×8, 57 cm⁻¹, 6.5 km/s, 1.7 ps, 1.8%. The modes nearest Γ also stand for the longer waves that the mesh misses, so their shares, and those of the lowest frequencies, depend on the mesh. The four-phonon rates are sampled at random, so the lifetime and share of a mode that is scattered mostly that way can be far off.", "It would be 50% higher without four-phonon scattering, the same with one isotope of each element, and the same by relaxation times. Tunnelling between modes gives 33% of it, or 0.57 W/(m K), which is left out of the shares of the heat above. Our own correction for the longest sound waves, which phono3py's mesh samples poorly, gives 9% of the conductivity. In grains of 100 nm, whose walls scatter every phonon, it is 1.49 W/(m K), or 87% as much. That includes 0.57 W/(m K) of tunnelling, which was calculated again with the walls' scattering added to the modes' widths. Of the heat in those grains, tunnelling aside, half is carried below 121 cm⁻¹ and nine tenths below 278, and the lowest three branches carry 47%. With tunnelling, the conductivity within such a grain is 1.52 W/(m K) along a, 1.52 along b and 1.44 along c. Tunnelling isn't calculated again for the mean values without four-phonon scattering and with one isotope of each element, but is held at 0.57 W/(m K).", "By the fitted force constants, the lowest optical mode at Γ is 87 cm⁻¹, moving the atoms mostly perpendicular to c, with 75% of its kinetic energy on Mn and 16% on S (13% on S2); and the lowest mode of the waves that double the cell, at the zone-boundary point q = (0, 0, 1), is 72 cm⁻¹, moving the atoms mostly perpendicular to c, with 81% of its kinetic energy on Mn. A mode can be low because its atoms are heavy, so these shares needn't show which atom is held most loosely.", "At 600 K its phonons are strongly damped. Heat then also shifts their frequencies, which is left out, and can change the value by a third or more.", "A separate calculation of its harmonic spectrum, by frozen waves, found no imaginary mode at its own wavevectors.", "The remaining notes are on the crystal's structure and ground state.", "Without a U, the gap in r²SCAN of a compound with moments on an open d shell can be several times too narrow."]}, "run_times": {"this_property": ["Drawing of randomly displaced supercells: 1 s on 4 vCPUs (Intel Xeon).", "r²SCAN single point, 52 runs (spin-polarised): from 11 s (48 atoms, 2×2×2 k-mesh) to 1.9 min (80 atoms, 12 k-points) on 16 vCPUs, summing to 38 min.", "PBEsol+U single point, 2 runs (16 atoms, spin-polarised): 13 s (36 k-points) and 27 s (128 k-points) on 4 vCPUs (Intel Xeon).", "PBEsol+U relaxation (16 atoms, 36 k-points, spin-polarised, 5 steps): 8 s on 16 vCPUs (Intel Xeon).", "PBEsol+U single point with band energies, 4 runs (16 atoms, 128 k-points, spin-polarised): from 6 s (bands at 15 k-points) to 28 s (bands at 53 k-points) on 16 vCPUs, summing to 67 s.", "PBEsol+U DFPT permittivity and Born charges with their ground state (16 atoms, 60 k-points, further k-points of its own for the field's response, spin-polarised): 1.9 min on 16 vCPUs (Intel Xeon).", "phono3py and FourPhonon, phonon Boltzmann transport with three-phonon scattering and randomly sampled four-phonon processes, after a fit of force constants to given forces (8 atoms, 1,210 three-phonon q-points): 2.6 min on 16 vCPUs (Intel Xeon).", "Together these used 12 vCPU-hours."]}}